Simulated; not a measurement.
{"formula": "Sr2Pt4Sn3As", "space_group": "P-4m2", "property": "optical response and colour of a metal", "method": {"name": "r²SCAN", "program": "dft", "known_error": "In our tests on 21 metals, its reflectance near 633 nm missed the measured one by 4 percentage points in the median, but by 19 to 28 in copper, TiN and AuAl₂, and in an earlier test by 38 in VN."}, "notes": ["The spectrum is that of independent particles, without local fields or spin–orbit coupling. The free electrons' damping isn't calculated, but taken as 0.1 eV. The transitions between bands are smeared by 0.1 eV, and their lifetimes, which would smooth peaks and dips, are left out.", "A reflectance is a flat surface's at normal incidence, and the colour is that of its mirror reflection in daylight. They and ε are means over polarisations. The film is free-standing and has that mean ε, and the sunlight is AM1.5G. The sphere is far smaller than the wavelength, and a value for a range is a mean over photon energy.", "The lowest plasmon is taken as the first energy at which ε₁ rises through zero with an ε₂ under 2, or under 5 if that zero is sharp. The strongest peak of energy loss can lie far higher. Over 8 eV ε₁ often grazes zero, so the plasmon can be many eV wide, and another zero could have counted. Its energy hasn't been tested against measurement."], "values": {"unscreened_plasma_energy_of_free_electrons_eV": 4.35, "least_unscreened_plasma_energy_over_polarisations_eV": 2.14, "polarisation_of_plasmon_and_onset": "across c", "lowest_plasmon_eV": 11.95, "interband_onset_eV": null, "reflectance_percent": {"450 nm": 44, "550 nm": 58, "633 nm": 62, "650 nm": 62}, "permittivity_at_633_nm": {"ε1": -8.1, "ε2": 13}, "interband_ε2": {"0.5 eV": 73, "0.75 eV": 47, "1 eV": 35, "1.25 eV": 35, "1.5 eV": 19, "2 eV": 13, "3 eV": 6.2, "5 eV": 7.3}, "plasmonic_quality_−ε1/ε2_at_633_nm": 0.6, "colour_CIELAB": {"L*": 81, "a*": 0, "b*": 14, "C*": 14}, "sunlight_absorbed_by_an_opaque_piece_percent": 36, "daylight_through_a_10_nm_film_percent": 39, "width_of_hyperbolic_range_eV": 0.0, "absorption_of_a_small_sphere_in_water_um2_per_um3": {"400 to 700 nm": 30, "700 to 1350 nm": 4.8}, "mean_interband_ε2_from_800_to_2500_nm": 39}, "structure": {"cell": {"a": 4.674, "c": 10.34}, "sites": [["Sr", "2g", 0, 0.5, 0.253], ["Pt", "1a", 0, 0, 0], ["Pt", "1b", 0.5, 0.5, 0], ["Pt", "2g", 0, 0.5, 0.6173], ["Sn", "1c", 0.5, 0.5, 0.5], ["Sn", "2g", 0, 0.5, 0.8747], ["As", "1d", 0, 0, 0.5]], "relaxed_in": "r²SCAN", "starting_structure": "a calculated one from the Alexandria database"}, "ground_state": {"method": "r²SCAN", "program": "dft", "energy_above_hull_meV_per_atom": 82, "magnetic_order": "none"}, "notes_on_the_results": {"notes": ["The free electrons' plasma energy is 4.35 eV (5.1 across c and 2.1 along c). The plasmon is given for light polarised across c, where the crystal conducts best. That polarisation's ε₁ first rises through zero at 3.79 eV, but with an ε₂ of 6.0 that is too damped to count as a plasmon. The lowest zero that is sharp, or has little loss, is the plasmon at 11.95 eV.", "Up to 8 eV, the mean ε₂ of the transitions between bands has a local peak of 8.2 at 5.5 eV. For light polarised across c, the ε₂ of the transitions between bands is already over 1 at 0.3 eV, the lowest energy that is looked at, so no onset is given. A clear window, in which it stays under 1 just above the plasmon, is looked for only where the plasmon lies under 5 eV.", "At 633 nm, depending on the polarisation, it reflects 61% across c and 64% along c, a contrast of 3 points.", "The absorption of a small sphere of it in water has no strong, clear peak between 0.5 and 5 eV. The sphere's plasmon needs ε₁ near −3.5 and a small ε₂.", "From 0.3 eV, the lowest energy that is looked at, to 1.27 eV, ε₁ is negative for one polarisation and positive for another, and that is the widest of several such stretches. But to count as hyperbolic it has to be larger in size than ε₂ in both, and no such range is 0.05 eV wide. Within that stretch it comes nearest at 0.36 eV, where ε is −133 + 161i across c and 34 + 51i along c."]}, "run_times": {"this_property": ["r²SCAN single point with independent-particle optics (10 atoms, 294 k-points, 147-point k-mesh for the optics, 172 bands, k·p interpolation between the k-points): 2.3 min on 4 vCPUs (AMD EPYC)."]}}